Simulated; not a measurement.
{"formula": "C14H10O2", "space_group": "P-1", "property": "effective masses", "method": {"name": "r²SCAN+rVV10 without spin–orbit coupling or phonons, as the bare bands' conductivity masses, averaged over each edge's carriers at 300 K", "program": "The DFT code and BoltzTraP2 26.3.1"}, "notes": ["A carrier's mass is the harmonic mean over directions.", "The distance to the next band is the least at one k-point, among the states within 0.1 eV of the edge.", "Coordinates of k are in the reciprocal axes of the conventional cell.", "The remaining notes are on the crystal's structure and ground state.", "In a crystal of molecules, the gap in r²SCAN+rVV10 was typically 35 to 45% narrower than by G₀W₀ in our tests."], "structure": {"cell": {"a": 8.108, "b": 8.16, "c": 8.572, "alpha": 93.87, "beta": 116.84, "gamma": 103.92}, "sites": [["C", "2i", 0.1436, 0.2906, 0.1839], ["C", "2i", 0.1727, 0.3577, 0.0516], ["C", "2i", 0.189, 0.1399, 0.2259], ["C", "2i", 0.2042, 0.904, 0.5683], ["C", "2i", 0.2193, 0.9454, 0.4192], ["C", "2i", 0.2457, 0.277, 0.9576], ["C", "2i", 0.2563, 0.7633, 0.6328], ["C", "2i", 0.257, 0.0533, 0.1325], ["C", "2i", 0.2794, 0.3576, 0.8183], ["C", "2i", 0.2857, 0.1251, -0.0007], ["C", "2i", 0.2856, 0.8474, 0.3331], ["C", "2i", 0.3013, 0.8939, 0.1772], ["C", "2i", 0.3233, 0.6633, 0.549], ["C", "2i", 0.3382, 0.7059, 0.4018], ["H", "2i", 0.0895, 0.3538, 0.2578], ["H", "2i", 0.1444, 0.4786, 0.0221], ["H", "2i", 0.1422, 0.3371, 0.6958], ["H", "2i", 0.1527, 0.9833, 0.6311], ["H", "2i", 0.2496, 0.7341, 0.7519], ["H", "2i", 0.3476, 0.0612, 0.9341], ["H", "2i", 0.3739, 0.3043, 0.7859], ["H", "2i", 0.3469, 0.4969, 0.8663], ["H", "2i", 0.3666, 0.5547, 0.6018], ["H", "2i", 0.3919, 0.6323, 0.3357], ["O", "2i", 0.1664, 0.0856, 0.3638], ["O", "2i", 0.3487, 0.8057, 0.0915]], "relaxed_in": "r²SCAN+rVV10", "starting_structure": "a measured one from the Crystallography Open Database"}, "values": {"electron_mass_mₑ": 4.7, "electron_masses_by_direction_mₑ": {"at 20° from the normal to the ab plane": 2.7, "at 12° from a": 4.5, "at 14° from the normal to the ac plane": 21}, "electron_density_of_states_mass_mₑ": 4.5, "effective_density_of_conduction_states_at_300_K_per_cm3": 2.4e+20, "conduction_bottom_at": "zone-boundary point k = (0, 0.5, −0.5)", "distance_to_the_next_conduction_band_eV": 0.14, "hole_mass_mₑ": 3.1, "hole_masses_by_direction_mₑ": {"at 6° from [01−1]": 1.4, "at 13° from [011]": 6.0, "at 14° from the normal to the bc plane": 9.8}, "hole_density_of_states_mass_mₑ": 3.7, "effective_density_of_valence_states_at_300_K_per_cm3": 1.8e+20, "valence_top_at": "zone-boundary point k = (0, 0.5, −0.5)", "distance_to_the_next_valence_band_eV": 0.12}, "ground_state": {"method": "r²SCAN+rVV10", "program": "dft", "energy_above_hull_meV_per_atom": 187, "magnetic_order": "none"}, "notes_on_the_results": {"notes": ["The remaining notes are on the crystal's structure and ground state.", "Its volume ends 7% smaller than in the measured structure from which it began. The calculation leaves out thermal and zero-point expansion."], "on_the_method": {"known_error": "We have no test on crystals of molecules or on bands as narrow as its electrons' and holes', whose masses depend strongly on the functional, and whose real carriers often hop as small polarons."}}, "run_times": {"this_property": ["r²SCAN+rVV10 single point with band energies, 5 runs (52 atoms, 3×3×3 k-mesh): from 19 s (bands at 61 k-points) to 48 s (bands at 320 k-points) on 16 vCPUs (AMD EPYC), summing to 2.5 min.", "BoltzTraP2, band interpolation and Boltzmann transport (52 atoms, 4 bands, 531 irreducible k-points): 6 s on 4 vCPUs (AMD EPYC).", "Together these used 40 vCPU-minutes."]}}